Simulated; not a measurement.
{"formula": "Cs2Cu2ThTe4", "space_group": "C2/m", "property": "effective masses", "method": {"name": "r²SCAN+rVV10 without spin–orbit coupling or phonons, as the bare bands' conductivity masses, averaged over each edge's carriers at 300 K", "program": "The DFT code and BoltzTraP2 26.3.1", "known_error": "We have no test on the bands of thorium, whose masses depend strongly on the functional."}, "notes": ["A carrier's mass is the harmonic mean over directions.", "The distance to the next band is the least at one k-point, among the states within 0.1 eV of the edge.", "Values are capped at 50 mₑ. A heavier mass is only rough, and the interpolation's noise can make it far too light.", "In reality an actinide's 5f bands are much changed by spin–orbit coupling and by correlation, which are left out, so the figures for any edge that is made of them are only a rough guide.", "The remaining notes are on the crystal's structure and ground state.", "r²SCAN+rVV10 puts Cu's and Ag's filled d levels too high, so such a compound's gap is typically 0.6 to 1.1 eV too narrow, and can close."], "values": {"electron_mass_mₑ": 0.59, "electron_masses_by_direction_mₑ": {"along b": 0.38, "along c": 0.46, "normal to the bc plane": 3.7}, "electron_density_of_states_mass_mₑ": 0.77, "effective_density_of_conduction_states_at_300_K_per_cm3": 1.7e+19, "conduction_bottom_at": "Γ", "distance_to_the_next_conduction_band_eV": 0.97, "hole_mass_mₑ": 0.74, "hole_masses_by_direction_mₑ": {"along b": 0.3, "along a": 1.4, "normal to the ab plane": "over 50"}, "hole_density_of_states_mass_mₑ": 2.0, "effective_density_of_valence_states_at_300_K_per_cm3": 7.1e+19, "valence_top_at": "Γ", "distance_to_the_next_valence_band_eV": 0.15}, "structure": {"cell": {"a": 16.203, "b": 4.451, "c": 8.845, "beta": 108.01}, "sites": [["Cs", "4i", 0.1412, 0, 0.5616], ["Cu", "4i", 0.3292, 0, 0.0162], ["Th", "2a", 0, 0, 0], ["Te", "4i", 0.2, 0, 0.1557], ["Te", "4i", 0.4802, 0, 0.237]], "relaxed_in": "r²SCAN+rVV10", "starting_structure": "a calculated one from the Alexandria database"}, "ground_state": {"method": "r²SCAN+rVV10", "program": "dft", "energy_above_hull_meV_per_atom": 0, "magnetic_order": "none"}, "notes_on_the_results": {"notes": ["Holes, whose edge lies at Γ: 0.30 mₑ along b, 1.37 along a and 140 normal to the ab plane, with a harmonic mean of 0.74. Their density-of-states mass, with all bands and valleys, is 2.00 mₑ. At the edge's own wavevector, the next band lies 0.24 eV lower. Among the states within 0.1 eV of the edge, that vertical distance falls to about 0.15 eV."]}, "run_times": {"this_property": ["r²SCAN+rVV10 single point with band energies, 6 runs (9 atoms, 80 k-points): from 6 s (bands at 58 k-points) to 26 s (bands at 166 k-points) on 16 vCPUs, summing to 1.8 min.", "BoltzTraP2, band interpolation and Boltzmann transport (9 atoms, 3 bands, 595 irreducible k-points): 22 s on 4 vCPUs (AMD EPYC).", "Together these used 30 vCPU-minutes."]}}